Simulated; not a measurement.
{"pair": "Ba–Hf", "atomic_numbers": [56, 72], "series": ["Short-range repulsion between Ba and another atom", "Short-range repulsion between Hf and another atom"], "about": "The energy of two neutral atoms as they're pushed together, over that of the separate atoms in the same method. It sets how an ion scatters and slows in plasma etching, sputtering and implantation. Each value is that of the lowest electronic state found with the nuclei at rest. A real collision can be too fast to stay in that state, and can eject electrons, and in a solid the neighbours change the last few eV.", "method": "All-electron calculations in PySCF, spin-unrestricted, with scalar relativity (spin-free X2C), Gaussian nuclei, density fitting and no spin–orbit coupling. The basis is Dyall's uncontracted all-electron triple-zeta one, to which we added even-tempered diffuse functions, and d and f functions in its gaps. It has no counterpoise correction. Of the functionals, r²SCAN is the main one, and only ωB97M-V has a term for dispersion.", "search": "At each distance r²SCAN searched the spins and the numbers of filled σ, π, δ and φ orbitals, in the like double-zeta basis, with real orbitals and the symmetry C2v. It moved one electron at a time, tried the neighbouring distances' configurations and orbitals, and tried opposite spins on the two atoms. The other methods ranked up to twelve of its configurations within 2 eV of its lowest, in that basis. Its own lowest few and each of theirs were then run in the triple-zeta basis, where each method gives its lowest. They all start from r²SCAN's orbitals, so they can miss a state that it puts higher or lacks, as where Hartree–Fock would part the two spins further, or slide into another of the same symmetry. No solution's stability was tested, so one may be a saddle point, and too high. For each free atom, up to eight within 2 eV were run in every method. A d-block atom was also run from every high-spin filling of its s and d orbitals, and of their hybrids. Under about 100 eV, Hartree–Fock then made a like search of its own for the pair, and gives the lower of its two results. MP2 and CCSD(T) weren't run on that search's states.", "correlated_methods": "CCSD(T) is unrestricted MP2 in the triple-zeta basis, plus the difference between CCSD(T) and MP2 in the double-zeta one, without its highest empty orbitals. For the pair it's the lowest over the configurations that are lowest in r²SCAN, ωB97M-V or MP2. A run with an amplitude over 0.6 has broken down, and isn't counted, for the pair or for an atom. CCSD(T) also needs the same Hartree–Fock determinant in both bases. So under 100 eV it isn't given where a jump in the difference between their MP2 correlation energies suggests otherwise, as at about 0.2% of points. MP2 and CCSD(T) correlate the outer 34 of the 128 electrons, and are given only at distances where a gap still lies between those and the rest. In MP2 tests of four heavy pairs that freeze shallow shells, that raised the repulsion by up to 4% at 20 to 110 eV, and by up to 16% at a few eV.", "formulas": "ZBL, Kr–C and Molière aren't calculations of this pair. They're the general screened Coulomb formulas that simulators of sputtering and implantation use, with the last two on Firsov's screening length, as in SDTrimSP's manual (Mutzke et al., report IPP 2019-02).", "numerical_checks": "A sample of 89 pairs was searched again, about twice as widely. Atoms with open d shells are the hardest to search, and there is one such atom in 39 of those pairs, and two in 14. Of the sample's 1845 distances, the second search was over 0.05 eV lower at 5 (at worst by 0.08 eV, for Mg–La at 2.2 Å, or 4% of its energy of 2.11 eV), and the first at 4 (at worst by 0.12 eV, for Br–Zr at 2 Å, or 7.1% of its energy of -1.67 eV). At 24 test geometries of 12 pairs, a much finer grid, exact integrals on the same density, and dropping fewer nearly dependent functions each moved r²SCAN's repulsion by at most 0.004 eV, and at most 0.7%.", "lab_check": "This sort of pair hasn't been checked against measurements, which we have only for pairs of noble gases. Pairs of noble gases missed our check against 26 curves of 14 pairs, which were fitted to the scattering of fast beams between 1954 and 1974, and mostly come from one review (Leonas, Sov. Phys. Usp. 15, 266 (1973)). At the middles of those curves, from 0.4 to 78 eV, r²SCAN's closest approach is off by a mean 5.4% (the mark was 5%, the signed mean is +3.7% and the worst 13%), CCSD(T)'s by 5.4% and the ZBL formula's by 9.7%. In its changes between pairs, of a mean 0.61 Å, r²SCAN is off by 21% (the mark was a third), with the right sign in 219 of the 222 over 0.1 Å.", "doubts": ["All the methods lack spin–orbit coupling, which is strong in Hf. In rough tests of six pairs with W, Pt, Pb or Bi (smeared r²SCAN without spin, in the double-zeta basis), it raised the repulsion by 8 to 48% at 2 to 5 eV, and moved it by up to 5% near 35 eV, and by at most 0.6% over 200 eV. So the last few eV are probably too low, and the free atom's spin needn't be the real one's."], "free_atoms_in_r²SCAN": {"Ba": {"spin": 0, "highest_filled_level_eV": -3.21}, "Hf": {"spin": 2, "highest_filled_level_eV": -3.78}}, "energies_eV": [{"distance_Å": 0.4, "r²SCAN": 8516.4, "LDA": 8497.2, "PBE0": 8512.1, "ωB97M-V": 8517.4, "Hartree–Fock": 8523.9, "MP2": 8525.0, "CCSD(T)": 8525.6, "ZBL": 9604.8, "Kr–C": 8342.6, "Molière": 10131.6}, {"distance_Å": 0.45, "r²SCAN": 5873.6, "LDA": 5858.5, "PBE0": 5871.5, "ωB97M-V": 5876.0, "Hartree–Fock": 5883.1, "ZBL": 6760.2, "Kr–C": 5795.8, "Molière": 7311.2}, {"distance_Å": 0.5, "r²SCAN": 4188.6, "LDA": 4176.8, "PBE0": 4187.8, "ωB97M-V": 4191.8, "Hartree–Fock": 4198.4, "ZBL": 4867.6, "Kr–C": 4118.3, "Molière": 5355.1}, {"distance_Å": 0.6, "r²SCAN": 2283.3, "LDA": 2274.2, "PBE0": 2283.9, "ωB97M-V": 2287.2, "Hartree–Fock": 2296.6, "ZBL": 2660.4, "Kr–C": 2193.0, "Molière": 2965.9}, {"distance_Å": 0.7, "r²SCAN": 1302.7, "LDA": 1295.0, "PBE0": 1304.1, "ωB97M-V": 1306.7, "Hartree–Fock": 1317.8, "MP2": 1311.0, "CCSD(T)": 1314.3, "ZBL": 1533.1, "Kr–C": 1231.4, "Molière": 1692.5}, {"distance_Å": 0.8, "r²SCAN": 772.2, "LDA": 765.8, "PBE0": 773.9, "ωB97M-V": 775.7, "Hartree–Fock": 787.6, "MP2": 776.2, "CCSD(T)": 780.9, "ZBL": 919.2, "Kr–C": 717.9, "Molière": 986.5}, {"distance_Å": 0.9, "r²SCAN": 478.9, "LDA": 473.4, "PBE0": 480.6, "ωB97M-V": 482.1, "Hartree–Fock": 493.3, "MP2": 481.9, "CCSD(T)": 486.1, "ZBL": 568.9, "Kr–C": 429.8, "Molière": 584.2}, {"distance_Å": 1.0, "r²SCAN": 306.5, "LDA": 301.8, "PBE0": 308.2, "ωB97M-V": 309.5, "Hartree–Fock": 320.0, "MP2": 309.0, "CCSD(T)": 312.6, "ZBL": 361.7, "Kr–C": 262.4, "Molière": 350.3}, {"distance_Å": 1.1, "r²SCAN": 199.6, "LDA": 195.7, "PBE0": 201.1, "ωB97M-V": 202.3, "Hartree–Fock": 211.6, "MP2": 201.5, "CCSD(T)": 204.7, "ZBL": 235.5, "Kr–C": 162.6, "Molière": 212.2}, {"distance_Å": 1.2, "r²SCAN": 132.7, "LDA": 129.4, "PBE0": 133.9, "ωB97M-V": 135.1, "Hartree–Fock": 143.0, "MP2": 134.2, "CCSD(T)": 137.0, "ZBL": 156.6, "Kr–C": 101.8, "Molière": 129.6}, {"distance_Å": 1.3, "r²SCAN": 89.13, "LDA": 86.59, "PBE0": 90.32, "ωB97M-V": 91.56, "Hartree–Fock": 97.79, "MP2": 90.33, "CCSD(T)": 92.93, "ZBL": 106.2, "Kr–C": 64.34, "Molière": 79.7}, {"distance_Å": 1.4, "r²SCAN": 59.79, "LDA": 57.52, "PBE0": 60.73, "ωB97M-V": 61.8, "Hartree–Fock": 67.33, "MP2": 60.66, "CCSD(T)": 62.89, "ZBL": 73.24, "Kr–C": 40.94, "Molière": 49.31}, {"distance_Å": 1.5, "r²SCAN": 40.03, "LDA": 38.13, "PBE0": 40.84, "ωB97M-V": 41.88, "Hartree–Fock": 46.63, "MP2": 40.77, "CCSD(T)": 42.74, "ZBL": 51.33, "Kr–C": 26.2, "Molière": 30.66}, {"distance_Å": 1.6, "r²SCAN": 26.76, "LDA": 25.16, "PBE0": 27.48, "ωB97M-V": 28.49, "Hartree–Fock": 32.59, "MP2": 27.42, "CCSD(T)": 29.16, "ZBL": 36.48, "Kr–C": 16.85, "Molière": 19.15}, {"distance_Å": 1.8, "r²SCAN": 11.62, "LDA": 10.47, "PBE0": 12.2, "ωB97M-V": 13.16, "Hartree–Fock": 16.2, "MP2": 12.34, "CCSD(T)": 13.53, "ZBL": 19.1, "Kr–C": 7.052, "Molière": 7.558}, {"distance_Å": 2.0, "r²SCAN": 4.628, "LDA": 3.464, "PBE0": 4.994, "ωB97M-V": 5.616, "Hartree–Fock": 7.96, "MP2": 4.888, "CCSD(T)": 5.84, "ZBL": 10.39, "Kr–C": 2.99, "Molière": 3.02}, {"distance_Å": 2.2, "r²SCAN": 1.178, "LDA": 0.298, "PBE0": 1.537, "ωB97M-V": 2.097, "Hartree–Fock": 4.038, "MP2": 2.069, "CCSD(T)": 2.23, "ZBL": 5.815, "Kr–C": 1.28, "Molière": 1.219}, {"distance_Å": 2.4, "r²SCAN": -0.368, "LDA": -0.931, "PBE0": 0.122, "ωB97M-V": 0.662, "Hartree–Fock": 2.138, "MP2": 0.938, "CCSD(T)": 0.716, "ZBL": 3.324, "Kr–C": 0.553, "Molière": 0.496}, {"distance_Å": 2.6, "r²SCAN": -1.048, "LDA": -1.342, "PBE0": -0.558, "ωB97M-V": 0.213, "Hartree–Fock": 1.091, "MP2": 0.249, "CCSD(T)": 0.216, "ZBL": 1.93, "Kr–C": 0.241, "Molière": 0.203}], "closest_approach": {"about": "The turning point of a head-on collision with that energy in the centre-of-mass frame, by interpolating each method's energies.", "values": [{"energy_eV": 1, "distance_Å": {"r²SCAN": 2.217, "LDA": 2.137, "PBE0": 2.258, "ωB97M-V": 2.329, "MP2": 2.387, "CCSD(T)": 2.343, "ZBL": 2.848, "Kr–C": 2.259, "Molière": 2.244}, "formulas'_errors_in_%_of_r²SCAN's_distance": {"ZBL": 28.5, "Kr–C": 1.9, "Molière": 1.2}, "of_the_methods_but_Hartree–Fock": {"spread_in_%_of_r²SCAN's_distance": 11.3, "against_ZBL": "all stop the atoms closer together"}}, {"energy_eV": 3, "distance_Å": {"r²SCAN": 2.076, "LDA": 2.021, "PBE0": 2.094, "ωB97M-V": 2.131, "Hartree–Fock": 2.293, "MP2": 2.112, "CCSD(T)": 2.141, "ZBL": 2.437, "Kr–C": 1.999, "Molière": 2.001}, "formulas'_errors_in_%_of_r²SCAN's_distance": {"ZBL": 17.4, "Kr–C": -3.7, "Molière": -3.6}, "of_the_methods_but_Hartree–Fock": {"spread_in_%_of_r²SCAN's_distance": 5.8, "against_ZBL": "all stop the atoms closer together"}}, {"energy_eV": 10, "distance_Å": {"r²SCAN": 1.835, "LDA": 1.81, "PBE0": 1.847, "ωB97M-V": 1.867, "Hartree–Fock": 1.935, "MP2": 1.847, "CCSD(T)": 1.875, "ZBL": 2.013, "Kr–C": 1.719, "Molière": 1.739}, "formulas'_errors_in_%_of_r²SCAN's_distance": {"ZBL": 9.7, "Kr–C": -6.3, "Molière": -5.2}, "of_the_methods_but_Hartree–Fock": {"spread_in_%_of_r²SCAN's_distance": 3.5, "against_ZBL": "all stop the atoms closer together"}}, {"energy_eV": 30, "distance_Å": {"r²SCAN": 1.572, "LDA": 1.558, "PBE0": 1.578, "ωB97M-V": 1.587, "Hartree–Fock": 1.623, "MP2": 1.577, "CCSD(T)": 1.593, "ZBL": 1.659, "Kr–C": 1.47, "Molière": 1.505}, "formulas'_errors_in_%_of_r²SCAN's_distance": {"ZBL": 5.5, "Kr–C": -6.5, "Molière": -4.3}, "of_the_methods_but_Hartree–Fock": {"spread_in_%_of_r²SCAN's_distance": 2.2, "against_ZBL": "all stop the atoms closer together"}}, {"energy_eV": 100, "distance_Å": {"r²SCAN": 1.271, "LDA": 1.264, "PBE0": 1.274, "ωB97M-V": 1.277, "Hartree–Fock": 1.294, "MP2": 1.274, "CCSD(T)": 1.281, "ZBL": 1.316, "Kr–C": 1.204, "Molière": 1.253}, "formulas'_errors_in_%_of_r²SCAN's_distance": {"ZBL": 3.5, "Kr–C": -5.3, "Molière": -1.4}, "of_the_methods_but_Hartree–Fock": {"spread_in_%_of_r²SCAN's_distance": 1.3, "against_ZBL": "all stop the atoms closer together"}}, {"energy_eV": 300, "distance_Å": {"r²SCAN": 1.005, "LDA": 1.001, "PBE0": 1.006, "ωB97M-V": 1.007, "Hartree–Fock": 1.015, "MP2": 1.007, "CCSD(T)": 1.01, "ZBL": 1.043, "Kr–C": 0.973, "Molière": 1.031}, "formulas'_errors_in_%_of_r²SCAN's_distance": {"ZBL": 3.8, "Kr–C": -3.2, "Molière": 2.6}, "of_the_methods_but_Hartree–Fock": {"spread_in_%_of_r²SCAN's_distance": 0.8, "against_ZBL": "all stop the atoms closer together"}}, {"energy_eV": 1000, "distance_Å": {"r²SCAN": 0.75, "LDA": 0.748, "PBE0": 0.75, "ωB97M-V": 0.75, "Hartree–Fock": 0.753, "MP2": 0.751, "CCSD(T)": 0.752, "ZBL": 0.783, "Kr–C": 0.738, "Molière": 0.797}, "formulas'_errors_in_%_of_r²SCAN's_distance": {"ZBL": 4.5, "Kr–C": -1.6, "Molière": 6.4}, "of_the_methods_but_Hartree–Fock": {"spread_in_%_of_r²SCAN's_distance": 0.5, "against_ZBL": "all stop the atoms closer together"}}, {"energy_eV": 3000, "distance_Å": {"r²SCAN": 0.554, "LDA": 0.553, "PBE0": 0.554, "ωB97M-V": 0.554, "Hartree–Fock": 0.554, "ZBL": 0.579, "Kr–C": 0.549, "Molière": 0.598}, "formulas'_errors_in_%_of_r²SCAN's_distance": {"ZBL": 4.6, "Kr–C": -0.8, "Molière": 8.0}, "of_the_methods_but_Hartree–Fock": {"spread_in_%_of_r²SCAN's_distance": 0.1, "against_ZBL": "all stop the atoms closer together"}}]}, "momentum_transfer_cross_section": {"about": "The classical scattering integral of 1 − cos θ over the impact area, at that energy in the centre-of-mass frame, by our own quadrature. A calculated curve counts only where it's positive, so the pair's attraction is left out. The nuclear stopping is the energy that the moving atom loses to one at rest, integrated over the impact area, and so is that area times half its loss in a head-on collision. It's for the elements' mean masses, and leaves out electronic stopping.", "values": [{"energy_eV": 100, "area_Å²": {"r²SCAN": 5.82, "LDA": 5.76, "PBE0": 5.85, "ωB97M-V": 5.88, "MP2": 5.83, "CCSD(T)": 5.92, "ZBL": 6.23, "Kr–C": 5.13, "Molière": 5.49}, "formulas'_errors_in_%_of_r²SCAN's_area": {"ZBL": 7.1, "Kr–C": -11.9, "Molière": -5.7}, "nuclear_stopping": {"Ba on Hf": {"energy_in_the_laboratory_eV": 177, "eV_Å²": {"r²SCAN": 506.0, "ZBL": 542.0}}, "Hf on Ba": {"energy_in_the_laboratory_eV": 230, "eV_Å²": {"r²SCAN": 658.0, "ZBL": 704.0}}}}, {"energy_eV": 300, "area_Å²": {"r²SCAN": 3.73, "LDA": 3.7, "PBE0": 3.74, "ωB97M-V": 3.75, "MP2": 3.74, "CCSD(T)": 3.77, "ZBL": 3.98, "Kr–C": 3.43, "Molière": 3.8}, "formulas'_errors_in_%_of_r²SCAN's_area": {"ZBL": 6.6, "Kr–C": -8.2, "Molière": 1.7}, "nuclear_stopping": {"Ba on Hf": {"energy_in_the_laboratory_eV": 531, "eV_Å²": {"r²SCAN": 974.0, "ZBL": 1040.0}}, "Hf on Ba": {"energy_in_the_laboratory_eV": 690, "eV_Å²": {"r²SCAN": 1270.0, "ZBL": 1350.0}}}}, {"energy_eV": 1000, "area_Å²": {"r²SCAN": 2.12, "LDA": 2.11, "PBE0": 2.13, "ωB97M-V": 2.13, "MP2": 2.13, "CCSD(T)": 2.14, "ZBL": 2.3, "Kr–C": 2.04, "Molière": 2.35}, "formulas'_errors_in_%_of_r²SCAN's_area": {"ZBL": 8.5, "Kr–C": -4.0, "Molière": 10.7}, "nuclear_stopping": {"Ba on Hf": {"energy_in_the_laboratory_eV": 1769, "eV_Å²": {"r²SCAN": 1850.0, "ZBL": 2000.0}}, "Hf on Ba": {"energy_in_the_laboratory_eV": 2300, "eV_Å²": {"r²SCAN": 2400.0, "ZBL": 2600.0}}}}, {"energy_eV": 3000, "area_Å²": {"r²SCAN": 1.2, "LDA": 1.19, "PBE0": 1.2, "ωB97M-V": 1.2, "ZBL": 1.31, "Kr–C": 1.17, "Molière": 1.38}, "formulas'_errors_in_%_of_r²SCAN's_area": {"ZBL": 9.1, "Kr–C": -2.2, "Molière": 15.7}, "nuclear_stopping": {"Ba on Hf": {"energy_in_the_laboratory_eV": 5308, "eV_Å²": {"r²SCAN": 3120.0, "ZBL": 3400.0}}, "Hf on Ba": {"energy_in_the_laboratory_eV": 6899, "eV_Å²": {"r²SCAN": 4060.0, "ZBL": 4430.0}}}}]}, "electronic_states": {"about": "In r²SCAN. The screening is the energy as a share of the bare nuclei's repulsion. The spin is the excess of electrons with one spin over those with the other, or 2S. Where S² is well over S(S + 1), the determinant mixes several spin states, and its spin needn't be the true ground state's. Other methods' spins are given where their lowest configuration's differs. A dipole is positive if the second atom's end is. The next configuration's energy is over the lowest's, and is given only where one that was run lies within 1 eV. It has to differ in its numbers of σ, π, δ or φ electrons, or of doubly filled orbitals.", "values": [{"distance_Å": 0.4, "screening": 0.0587, "electrons": "44 σ, 52 π, 24 δ, 8 φ", "spin": 0, "S²": 0.0, "highest_filled_level_eV": -5.0, "dipole_D": 0.19, "starts_tried": 6}, {"distance_Å": 0.45, "screening": 0.0455, "electrons": "44 σ, 52 π, 24 δ, 8 φ", "spin": 0, "S²": 0.0, "highest_filled_level_eV": -3.2, "dipole_D": 5.3, "spin_in_other_methods": {"Hartree–Fock": 2}, "starts_tried": 18}, {"distance_Å": 0.5, "screening": 0.0361, "electrons": "45 σ, 52 π, 24 δ, 7 φ", "spin": 2, "S²": 2.0, "highest_filled_level_eV": -4.83, "dipole_D": 1.91, "starts_tried": 18}, {"distance_Å": 0.6, "screening": 0.0236, "electrons": "46 σ, 52 π, 24 δ, 6 φ", "spin": 0, "S²": 1.0, "highest_filled_level_eV": -4.38, "dipole_D": -2.82, "spin_in_other_methods": {"LDA": 2, "PBE0": 2, "ωB97M-V": 2, "Hartree–Fock": 2}, "next_configuration_eV": 0.86, "starts_tried": 21}, {"distance_Å": 0.7, "screening": 0.0157, "electrons": "46 σ, 53 π, 24 δ, 5 φ", "spin": 0, "S²": 1.03, "highest_filled_level_eV": -2.34, "dipole_D": -5.1, "spin_in_other_methods": {"LDA": 2, "PBE0": 2, "ωB97M-V": 2, "Hartree–Fock": 2, "MP2": 2, "CCSD(T)": 2}, "next_configuration_eV": 0.17, "starts_tried": 23}, {"distance_Å": 0.8, "screening": 0.0106, "electrons": "46 σ, 54 π, 24 δ, 4 φ", "spin": 2, "S²": 2.01, "highest_filled_level_eV": -3.71, "dipole_D": -6.27, "next_configuration_eV": 0.86, "starts_tried": 22}, {"distance_Å": 0.9, "screening": 0.00742, "electrons": "46 σ, 54 π, 24 δ, 4 φ", "spin": 2, "S²": 2.01, "highest_filled_level_eV": -3.95, "dipole_D": -5.71, "next_configuration_eV": 0.87, "starts_tried": 19}, {"distance_Å": 1.0, "screening": 0.00528, "electrons": "46 σ, 54 π, 24 δ, 4 φ", "spin": 2, "S²": 2.01, "highest_filled_level_eV": -3.82, "dipole_D": -4.53, "next_configuration_eV": 0.86, "starts_tried": 15}, {"distance_Å": 1.1, "screening": 0.00378, "electrons": "46 σ, 54 π, 24 δ, 4 φ", "spin": 2, "S²": 2.02, "highest_filled_level_eV": -3.76, "dipole_D": -3.23, "next_configuration_eV": 0.84, "starts_tried": 19}, {"distance_Å": 1.2, "screening": 0.00274, "electrons": "46 σ, 54 π, 24 δ, 4 φ", "spin": 2, "S²": 2.02, "highest_filled_level_eV": -3.84, "dipole_D": -2.15, "next_configuration_eV": 0.29, "starts_tried": 24}, {"distance_Å": 1.3, "screening": 0.002, "electrons": "47 σ, 54 π, 23 δ, 4 φ", "spin": 4, "S²": 6.02, "highest_filled_level_eV": -3.73, "dipole_D": -1.19, "spin_in_other_methods": {"LDA": 0, "MP2": 0}, "next_configuration_eV": 0.35, "starts_tried": 23}, {"distance_Å": 1.4, "screening": 0.00144, "electrons": "48 σ, 54 π, 22 δ, 4 φ", "spin": 4, "S²": 6.01, "highest_filled_level_eV": -3.7, "dipole_D": -1.02, "next_configuration_eV": 0.47, "starts_tried": 25}, {"distance_Å": 1.5, "screening": 0.00103, "electrons": "48 σ, 54 π, 22 δ, 4 φ", "spin": 4, "S²": 6.01, "highest_filled_level_eV": -3.7, "dipole_D": -1.12, "next_configuration_eV": 0.8, "starts_tried": 23}, {"distance_Å": 1.6, "screening": 0.000738, "electrons": "48 σ, 54 π, 22 δ, 4 φ", "spin": 4, "S²": 6.02, "highest_filled_level_eV": -3.25, "dipole_D": -1.18, "next_configuration_eV": 0.77, "starts_tried": 22}, {"distance_Å": 1.8, "screening": 0.00036, "electrons": "48 σ, 54 π, 22 δ, 4 φ", "spin": 4, "S²": 6.02, "highest_filled_level_eV": -2.67, "dipole_D": -1.66, "next_configuration_eV": 0.37, "starts_tried": 21}, {"distance_Å": 2.0, "screening": 0.000159, "electrons": "49 σ, 54 π, 21 δ, 4 φ", "spin": 4, "S²": 6.07, "highest_filled_level_eV": -2.77, "dipole_D": -5.54, "spin_in_other_methods": {"LDA": 0, "PBE0": 0, "ωB97M-V": 0, "MP2": 0, "CCSD(T)": 0}, "next_configuration_eV": 0.11, "starts_tried": 25}, {"distance_Å": 2.2, "screening": 4.46e-05, "electrons": "49 σ, 54 π, 21 δ, 4 φ", "spin": 4, "S²": 6.02, "highest_filled_level_eV": -3.03, "dipole_D": -5.65, "spin_in_other_methods": {"LDA": 0, "PBE0": 0, "ωB97M-V": 0, "MP2": 2, "CCSD(T)": 0}, "next_configuration_eV": 0.2, "starts_tried": 23}, {"distance_Å": 2.4, "screening": -1.52e-05, "electrons": "49 σ, 54 π, 21 δ, 4 φ", "spin": 4, "S²": 6.04, "highest_filled_level_eV": -2.81, "dipole_D": -5.73, "spin_in_other_methods": {"LDA": 0, "PBE0": 0, "ωB97M-V": 0, "MP2": 2, "CCSD(T)": 0}, "next_configuration_eV": 0.19, "starts_tried": 19}, {"distance_Å": 2.6, "screening": -4.69e-05, "electrons": "49 σ, 54 π, 21 δ, 4 φ", "spin": 4, "S²": 6.08, "highest_filled_level_eV": -2.61, "dipole_D": -5.96, "spin_in_other_methods": {"ωB97M-V": 0, "Hartree–Fock": 2, "CCSD(T)": 0}, "next_configuration_eV": 0.26, "starts_tried": 21}]}, "convergence_with_the_basis": [{"distance_Å": 0.6, "r²SCAN_eV": {"double_zeta": 2318.6, "triple_zeta": 2283.3, "quadruple_zeta": 2267.9}, "triple_over_quadruple_in_%": 0.7}, {"distance_Å": 1.0, "r²SCAN_eV": {"double_zeta": 316.1, "triple_zeta": 306.5, "quadruple_zeta": 303.4}, "triple_over_quadruple_in_%": 1.0}, {"distance_Å": 1.6, "r²SCAN_eV": {"double_zeta": 27.18, "triple_zeta": 26.76, "quadruple_zeta": 26.28}, "triple_over_quadruple_in_%": 1.8}, {"distance_Å": 2.0, "r²SCAN_eV": {"double_zeta": 4.852, "triple_zeta": 4.628, "quadruple_zeta": 4.542}, "triple_over_quadruple_in_%": 1.9}], "against_VASP": {"about": "How close VASP's PAW files can come. These are other runs than those above: r²SCAN without spin and with Fermi smearing of 0.3 eV, for the pair and its atoms, so that both codes treat spin and occupations alike. The values are free energies. VASP had its PBE-made files, a cubic box of 11 Å and the stated cutoff. Its error is against PySCF with all electrons, and includes those of its frozen cores, its overlapping spheres, its cutoff and its box, and that of PySCF's basis. The box's reached 3.5% in tests with Cs, at 3 eV. VASP's error is given as a percentage only where the all-electron repulsion is over 3 eV. A null is a run that didn't converge or finish, as VASP's may not where its spheres overlap far.", "values": [{"distance_Å": 1.1, "all_electrons_eV": 199.5, "VASP_eV": {"Ba_sv and Hf at 400 eV": 109.3, "Ba_sv and Hf_pv at 400 eV": 169.2, "Ba_sv_GW and Hf_sv_GW at 900 eV": 192.0}, "error_in_%": {"Ba_sv and Hf at 400 eV": -45.2, "Ba_sv and Hf_pv at 400 eV": -15.2, "Ba_sv_GW and Hf_sv_GW at 900 eV": -3.8}}, {"distance_Å": 1.2, "all_electrons_eV": 132.5, "VASP_eV": {"Ba_sv and Hf at 400 eV": 86.84, "Ba_sv and Hf_pv at 400 eV": 126.7, "Ba_sv_GW and Hf_sv_GW at 900 eV": 132.8}, "error_in_%": {"Ba_sv and Hf at 400 eV": -34.4, "Ba_sv and Hf_pv at 400 eV": -4.3, "Ba_sv_GW and Hf_sv_GW at 900 eV": 0.3}}, {"distance_Å": 1.3, "all_electrons_eV": 88.92, "VASP_eV": {"Ba_sv and Hf at 400 eV": 68.25, "Ba_sv and Hf_pv at 400 eV": 94.52, "Ba_sv_GW and Hf_sv_GW at 900 eV": 91.86}, "error_in_%": {"Ba_sv and Hf at 400 eV": -23.2, "Ba_sv and Hf_pv at 400 eV": 6.3, "Ba_sv_GW and Hf_sv_GW at 900 eV": 3.3}}, {"distance_Å": 1.4, "all_electrons_eV": 59.79, "VASP_eV": {"Ba_sv and Hf at 400 eV": 52.55, "Ba_sv and Hf_pv at 400 eV": 68.34, "Ba_sv_GW and Hf_sv_GW at 900 eV": 62.81}, "error_in_%": {"Ba_sv and Hf at 400 eV": -12.1, "Ba_sv and Hf_pv at 400 eV": 14.3, "Ba_sv_GW and Hf_sv_GW at 900 eV": 5.1}}, {"distance_Å": 1.5, "all_electrons_eV": 40.29, "VASP_eV": {"Ba_sv and Hf at 400 eV": 39.18, "Ba_sv and Hf_pv at 400 eV": 47.92, "Ba_sv_GW and Hf_sv_GW at 900 eV": 42.57}, "error_in_%": {"Ba_sv and Hf at 400 eV": -2.7, "Ba_sv and Hf_pv at 400 eV": 18.9, "Ba_sv_GW and Hf_sv_GW at 900 eV": 5.7}}, {"distance_Å": 1.6, "all_electrons_eV": 27.03, "VASP_eV": {"Ba_sv and Hf at 400 eV": 28.33, "Ba_sv and Hf_pv at 400 eV": 32.78, "Ba_sv_GW and Hf_sv_GW at 900 eV": 28.54}, "error_in_%": {"Ba_sv and Hf at 400 eV": 4.8, "Ba_sv and Hf_pv at 400 eV": 21.3, "Ba_sv_GW and Hf_sv_GW at 900 eV": 5.6}}, {"distance_Å": 1.8, "all_electrons_eV": 11.58, "VASP_eV": {"Ba_sv and Hf at 400 eV": 13.48, "Ba_sv and Hf_pv at 400 eV": 14.29, "Ba_sv_GW and Hf_sv_GW at 900 eV": 12.14}, "error_in_%": {"Ba_sv and Hf at 400 eV": 16.5, "Ba_sv and Hf_pv at 400 eV": 23.4, "Ba_sv_GW and Hf_sv_GW at 900 eV": 4.9}}, {"distance_Å": 2.0, "all_electrons_eV": 4.231, "VASP_eV": {"Ba_sv and Hf at 400 eV": 5.42, "Ba_sv and Hf_pv at 400 eV": 5.486, "Ba_sv_GW and Hf_sv_GW at 900 eV": 4.41}, "error_in_%": {"Ba_sv and Hf at 400 eV": 28.1, "Ba_sv and Hf_pv at 400 eV": 29.7, "Ba_sv_GW and Hf_sv_GW at 900 eV": 4.2}}, {"distance_Å": 2.2, "all_electrons_eV": 0.857, "VASP_eV": {"Ba_sv and Hf at 400 eV": 1.486, "Ba_sv and Hf_pv at 400 eV": 1.482, "Ba_sv_GW and Hf_sv_GW at 900 eV": 0.901}}, {"distance_Å": 2.4, "all_electrons_eV": -0.614, "VASP_eV": {"Ba_sv and Hf at 400 eV": -0.297, "Ba_sv and Hf_pv at 400 eV": -0.279, "Ba_sv_GW and Hf_sv_GW at 900 eV": -0.601}}]}, "run_times": ["a free atom's levels in PySCF, in r²SCAN and then Hartree–Fock, to choose its frozen core, 2 runs (1 atoms): 6 to 20 s each on 16 vCPUs (AMD EPYC).", "all-electron runs of a free atom in PySCF: a search of its configurations in r²SCAN, and then LDA, PBE0, ωB97M-V, Hartree–Fock, MP2 and CCSD(T), 2 runs (1 atoms): 113 to 657 s each on 16 vCPUs (AMD EPYC).", "all-electron runs of the pair at each distance in PySCF: a search of its configurations in r²SCAN, and then LDA, PBE0, ωB97M-V, Hartree–Fock, MP2 and CCSD(T) (2 atoms): 12,774 s on 32 vCPUs (AMD EPYC).", "a search of the pair's configurations, in all-electron Hartree–Fock in PySCF (2 atoms): 9,723 s on 32 vCPUs (AMD EPYC).", "all-electron runs of a free atom in PySCF, from each high-spin filling of its s and d orbitals: r²SCAN, LDA, PBE0, ωB97M-V, Hartree–Fock, MP2 and CCSD(T) (1 atoms): 282 s on 16 vCPUs (AMD EPYC).", "all-electron r²SCAN single points without spin in PySCF, of the pair and its atoms (2 atoms): 521 s on 16 vCPUs (AMD EPYC)."]}